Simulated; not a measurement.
{"series": "Layers of Co*, on the faces of conductors", "what_changes": "the face", "about": "These values are gathered from the members' own records, and the series may have further members that aren't given here. A pair of members is compared in the methods that have both. The methods disagree on it if two put it in opposite orders, each by more than any stated margin, and it's otherwise too close to tell if one is within that margin. Signs are counted likewise. A percentage is null where the mean size is within the margin. Agreement between methods doesn't show that they're right.", "quantities": [{"quantity": "the rise in the mean energy of a copy from a lone one to 5 a nm², with the layer's energy taken as linear between the calculated counts, in eV", "methods_and_checks": ["Plane-wave PAW DFT. rev-vdW-DF2 made the structures and vibrations, from starts that learned potentials proposed, and r²SCAN+rVV10, optB88-vdW and RPBE are single points on those structures. optB88-vdW is close kin to rev-vdW-DF2, so their agreement shows little. RPBE has no dispersion, so it binds large fragments too weakly, to the slab and to each other. A star marks what is adsorbed. Energies are electronic, with no zero-point energy unless they say so. PET-MAD ran with D3 dispersion. Each layer is the lowest that was found with every copy whole and touching the slab, and with no atom of the slab over about 1.8 Å from its site. It has to repeat with the cell, so an order that doesn't fit is missed. Copies may not come within bonding distance, of about 1.25 single bonds, except by metal, Si or B atoms, or as bare P. Nothing here tests a layer against breaking up, or against a compound of the film. Against the 7 densest layers seen in vacuum on Ru and Rh, the mean absolute error was 0.10 of a layer (17% of the mean size) in rev-vdW-DF2, 0.14 (23%) in r²SCAN+rVV10, 0.10 (17%) in optB88-vdW and 0.08 (14%) in RPBE. Ours end where one more molecule binds by under 30 kT, partly at assumed temperatures, and Cl's and Br's were 56% and 31% too dense in rev-vdW-DF2, though slow sticking may limit the measured ones. Against 2 measured falls of binding with coverage on Ru, the mean absolute error was 0.18 eV (41% of the mean size) in rev-vdW-DF2, 0.15 (34%) in r²SCAN+rVV10, 0.18 (40%) in optB88-vdW and 0.07 (16%) in RPBE. So rev-vdW-DF2 met our pass mark (20% in the layers, and 0.2 eV and 50% in the falls). No measured case was of a large ligand, or on Mo or a compound."], "members": [{"member": "Co(0001)", "note": "Its own record lists doubts.", "rev-vdW-DF2": -0.31, "r²SCAN+rVV10": -0.25, "optB88-vdW": -0.3, "RPBE": -0.29}, {"member": "CoAl(110)", "note": "Its own record lists doubts.", "rev-vdW-DF2": -0.16, "r²SCAN+rVV10": -0.23, "optB88-vdW": -0.14, "RPBE": -0.06}, {"member": "CoSi(100)", "note": "It includes a rebuilding of the face, and so isn't only the copies' effect on each other.", "rev-vdW-DF2": -0.37, "r²SCAN+rVV10": -0.39, "optB88-vdW": -0.36, "RPBE": -0.29}, {"member": "CoSi₂(110)", "note": "Its own record lists doubts.", "rev-vdW-DF2": 0.15, "r²SCAN+rVV10": 0.15, "optB88-vdW": 0.16, "RPBE": 0.19}, {"member": "CoSi₂(111)", "note": "Its own record lists doubts.", "rev-vdW-DF2": 0.21, "r²SCAN+rVV10": 0.38, "optB88-vdW": 0.22, "RPBE": 0.28}], "agreement": {"margin": 0.03, "all methods but RPBE": {"on_each_member's_sign": {"agree": 5, "disagree": 0}, "on_each_pair's_order": {"agree": 9, "disagree": 0, "too_close_to_tell": 1}}, "all methods": {"on_each_member's_sign": {"agree": 5, "disagree": 0}, "on_each_pair's_order": {"agree": 8, "disagree": 0, "too_close_to_tell": 2}}, "r²SCAN+rVV10 against rev-vdW-DF2": {"on_each_member's_sign": {"agree": 5, "disagree": 0}, "on_each_pair's_order": {"agree": 9, "disagree": 0, "too_close_to_tell": 1}, "mean_difference": 0.028, "mean_absolute_difference_as_percent_of_the_mean_size": 26.7, "mean_absolute_difference_in_changes_between_members_as_percent_of_their_mean_size": 34.6}, "optB88-vdW against rev-vdW-DF2": {"on_each_member's_sign": {"agree": 5, "disagree": 0}, "on_each_pair's_order": {"agree": 10, "disagree": 0}, "mean_difference": 0.012, "mean_absolute_difference_as_percent_of_the_mean_size": 5.0, "mean_absolute_difference_in_changes_between_members_as_percent_of_their_mean_size": 1.2}, "RPBE against rev-vdW-DF2": {"on_each_member's_sign": {"agree": 5, "disagree": 0}, "on_each_pair's_order": {"agree": 9, "disagree": 0, "too_close_to_tell": 1}, "mean_difference": 0.062, "mean_absolute_difference_as_percent_of_the_mean_size": 25.8, "mean_absolute_difference_in_changes_between_members_as_percent_of_their_mean_size": 12.3}}}]}